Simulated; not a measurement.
{"formula": "Nb6Ni16Ge7", "space_group": "Fm-3m", "property": "phonon-limited electrical resistivity", "method": {"name": "Harmonic phonons and their coupling to the electrons by linear response in r²SCAN, without spin–orbit coupling, and then the Boltzmann equation, whose result our own script scales to the converged plasma energy", "program": "dft", "known_error": "In our tests it gave 0.35 to 1.6 times the measured resistivities of 37 compounds, and typically 0.85 times."}, "notes": ["The mesh of phonons stands for a supercell 11 Å wide. The electrons' smearing of 0.4 eV, with which the phonons were calculated, can hide a weak charge-density wave. For the sums over the Fermi surface, the phonons and their coupling were interpolated onto a much denser mesh.", "The wire is a square one along an edge of the cubic cell, whose walls scatter every electron diffusely. Wires in other directions may differ: in our two tests on cubic metals, they gave up to 7% more in NiAl, and about twice as much in ReO₃.", "In our tests on 20 superconductors, λ in r²SCAN was typically 1.5 times the value inferred from experiment."], "structure": {"cell": {"a": 11.356}, "sites": [["Nb", "24e", 0.2967, 0, 0], ["Ni", "32f", 0.1172, 0.1172, 0.1172], ["Ni", "32f", 0.3324, 0.3324, 0.3324], ["Ge", "4a", 0, 0, 0], ["Ge", "24d", 0, 0.25, 0.25]], "relaxed_in": "r²SCAN", "starting_structure": "a calculated one from the Materials Project"}, "values": {"resistivity_300K_microohm_cm": 96, "resistivity_rise_300K_percent_per_K": 0.37, "resistivity_77K_microohm_cm": 14, "resistivity_of_8nm_wire_along_best_of_three_axes_300K_microohm_cm": 130, "current_weighted_mean_free_path_300K_nm": 3.2, "drude_lifetime_300K_fs": 14, "electronic_thermal_conductivity_by_wiedemann_franz_300K_W_per_m_K": 7.6, "plasma_energy_eV": 1.9, "root_mean_square_fermi_speed_1e6_m_per_s": 0.16, "states_of_both_spins_at_fermi_level_per_eV_per_atom": 0.71, "electron_phonon_coupling_lambda": 0.34, "transport_electron_phonon_coupling": 0.35, "phonon_energy_below_which_half_of_the_transport_coupling_lies_meV": 18, "phonon_energy_below_which_half_of_the_resistivity_at_77K_lies_meV": 16}, "ground_state": {"method": "r²SCAN", "program": "dft", "energy_above_hull_meV_per_atom": 3, "magnetic_order": "none"}, "notes_on_the_results": {"notes": ["In μΩ cm, the resistivity is 1207 times the transport coupling, λ_tr, over the square of the plasma energy in eV, times 0.95 for how fully 300 K excites the phonons, and times 0.85 for the rest: the current favours the states that scatter least, and the bands change within kT of the Fermi level. The rise with temperature and the value at 77 K are by Ziman's formula, which at 77 K lay 10 to 80% above the full Boltzmann equation in our tests.", "The mean free path isn't scaled to the converged plasma energy, and its convergence with the mesh for the Fermi surface wasn't checked. With an eighth of the points on the mesh for the Fermi surface, the resistivity comes out 1% lower, and the wire's differs by 1%. The density of states on the mesh for the Fermi surface is 6% above the converged one, so λ is probably about as much too high. The figure that is given for the states at the Fermi level is the converged one, and not the mesh's. There were 2 runs, in which the phonons' mesh, the k-points and the Fermi surface's mesh stood for supercells of the following widths. At 11, 34 and 91 Å, the Fermi surface wasn't well resolved, and λ was 0.34. The run at 11, 34 and 136 Å gave this result. The phonons' own mesh wasn't refined. At q = (0.5, 0.5, 0.5) in the reciprocal axes of the cell that is given, where a distortion would double the primitive cell, the phonons are merely interpolated, so an instability there could be missed."]}, "run_times": {"this_property": ["r²SCAN single point, 2 runs (29 atoms): 9 s (3×3×3 k-mesh) and 32 s (6×6×6 k-mesh) on 4 vCPUs (AMD EPYC).", "r²SCAN relaxation (29 atoms, 5×5×5 k-mesh, 2 steps): 11 s on 16 vCPUs (AMD EPYC).", "r²SCAN DFPT electron–phonon coupling with its ground state, Boltzmann resistivity and Eliashberg equations, 2 runs (29 atoms, 108 k-points, 4-point q-mesh): 1.8 h (2,048-point fine k- and q-mesh) and 2.9 h (6,912-point fine k- and q-mesh) on 60 vCPUs (Intel Xeon).", "Together these used 283 vCPU-hours."]}}